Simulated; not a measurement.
{"formula": "La3SbS6", "space_group": "Cmc2_1", "property": "spin–orbit splittings at the band edges", "method": {"name": "r²SCAN with spin–orbit coupling", "program": "dft", "known_error": "In our tests on 11 semiconductors with no atom heavier than tellurium, r²SCAN's split-off energies were typically 5% under the measured ones (in Carrier and Wei, arXiv:cond-mat/0403409), while its gaps are usually too narrow, and its spin splittings have had only one test against measurement (Sakano et al., arXiv:1205.3005)."}, "notes": ["The bands, and so the gap, were made self-consistent with spin–orbit coupling, with no atom moved.", "Coordinates of k are in the reciprocal axes of the conventional cell.", "The remaining notes are on the crystal's structure and ground state.", "The gap in r²SCAN+rVV10 is typically 20 to 30% too narrow, by our tests."], "values": {"r²SCAN_gap_without_the_coupling_eV": 1.56, "r²SCAN_gap_with_the_coupling_eV": 1.54, "valence_top_at": "near k = (0, 1, 0.21)", "conduction_bottom_at": "near k = (0.02, 0, 0.24)", "valence_spin_splitting_meV": 0, "conduction_spin_splitting_meV": 0}, "structure": {"cell": {"a": 11.065, "b": 13.846, "c": 7.078}, "sites": [["La", "4a", 0, 0.0998, 0], ["La", "8b", 0.186, 0.3979, 0.0814], ["Sb", "4a", 0, 0.326, 0.6091], ["S", "4a", 0, 0.2699, 0.2306], ["S", "4a", 0, 0.4849, 0.8358], ["S", "8b", 0.162, 0.2412, 0.7846], ["S", "8b", 0.1638, 0.024, 0.2892]], "relaxed_in": "r²SCAN+rVV10", "starting_structure": "a calculated one from the Alexandria database"}, "ground_state": {"method": "r²SCAN+rVV10", "program": "dft", "energy_above_hull_meV_per_atom": 49, "magnetic_order": "none"}, "notes_on_the_results": {"notes": ["Without the coupling, neither edge is a threefold level that lies clear of the other bands, so no split-off energy is given.", "Spins at the valence edge: the band's two branches lie within 1 meV of each other. The edge lies 0.185 Å⁻¹ from the zone-boundary point k = (0, 1, 0), where time reversal makes them meet, and 81 meV higher than the band there. That is more than the splitting, so the edge has been moved by something else, and no linear coefficient describes it.", "Spins at the conduction edge: the band's two branches lie within 1 meV of each other. The edge is a valley away from the k-points at which time reversal makes them meet, so it has no linear coefficient."]}, "run_times": {"this_property": ["r²SCAN single point (20 atoms, 16 k-points): 22 s on 4 vCPUs (AMD EPYC).", "r²SCAN single point (20 atoms, 90 k-points): 33 s on 16 vCPUs (Intel Xeon).", "r²SCAN single point with band energies, 2 runs (20 atoms, 16 k-points): 20 s (bands at 40 k-points) and 33 s (bands at 48 k-points) on 16 vCPUs (AMD EPYC).", "r²SCAN+SOC single point with band energies (20 atoms, 16 k-points, with a search for the band edges over many further k-points): 1.9 min on 16 vCPUs (AMD EPYC).", "Together these used 55 vCPU-minutes."]}}